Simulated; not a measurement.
{"what": "The least recoil energy that knocks AlCl off a surface, as in sputtering and in the ion step of plasma atomic layer etching", "surface": "bare Al(100), then modified (added Cl: 8 in the cell, or 6.3 per nm²)", "kick": "It's given to the group AlCl, led by its Al, with ligands that it shared with its neighbours, along the outward normal. All its atoms get the same velocity, whereas a real collision usually hits one. Of a recoil of the Al alone, only 43% would be the motion of the group as a whole, so its threshold could be quite different.", "series": "Other records change the material, its ending, the modifier, its coverage, the kicked atoms or the angle.", "method": "Born–Oppenheimer molecular dynamics in plane-wave PAW DFT, with r²SCAN in VASP, a cutoff of 400 eV and no dipole correction. It has a shifted 2×2 mesh, Gaussian smearing of 0.2 eV, whose free energy it follows, and the PAW files Al and Cl.", "search": "The kicked atoms are given one common velocity, and the rest start still, at 0 K. Velocity Verlet moves them on VASP's forces, with no thermostat and a time step that keeps each move under about 0.1 Å. As bonds stretch, the electrons are solved again from spin-polarised starts, and a lower state is taken. A trial near the threshold then goes back to about where that state became the lower. The energy that it still gains is added to the outward motion of the kicked atoms and their ligands. A trial ends once the leading atom has turned back, or has come clear, with whatever it carries, by 2.5 Å more than the covalent radii's sum and at least 4 Å, or by 0.8 Å less once it's over the whole slab and pulled by under 0.2 eV/Å. One that does neither in 1.6 ps or 700 steps, or that nears the slab's next image, counts as not leaving. One that is clear counts as leaving if it has energy to spare. That is its kinetic energy along the normal, less the binding that remains and the numerical drift of the total energy, of which a hot molecule, or one with atoms that weren't kicked, is charged only its rise's share. The binding comes from the slab and the fragment calculated apart, each neutral and as it stands. Kicks are tried until one that takes it off and one that doesn't lie within 6%. That assumes that a stronger kick never does less, which can fail where the atom runs into others or can take them with it. Where that seemed likely, a weaker kick was tried too.", "limits": "This is one site and one direction, and counts only the first flight. What leaves is taken to be neutral, and the electrons stay in their lowest state that was found. Their total spin is free to change, which a real flight may be too quick for, and would then cost more. There are no vibrations, which would spread the threshold, and no spin–orbit coupling, which would lower it for a heavy open-shell atom. It isn't the ion energy at which sputtering begins, since an ion passes on only part of its energy, and that has to be turned outwards.", "check_against_measurements": "Three thresholds in r²SCAN were checked against electron-beam damage. A threshold's largest part is the energy to free an atom, which was checked by 24 elements' cohesive energies, without zero-point or spin–orbit terms. In r²SCAN those are a mean of 0.36 eV (6%) off, and the differences between elements 0.51 eV (25%), of which 94% have the right sign. The three thresholds meet the marks that were set beforehand, but those differences miss theirs, of 20%, so a comparison between elemental solids is rough. Al's own cohesive energy is 3.61 eV, 6.5% over the measured one (Kittel, 2005). Its bonds to other elements weren't checked.", "slab": "Al₈₀Cl₈, over 127 Å². The slab was cut from the bulk crystal, with 5 atomic layers. The lowest 2 are held at the bulk's places. The modified layer is the lowest, in r²SCAN+rVV10 in our DFT code, of those that learned potentials proposed after 14,963 trial structures. A plasma leaves a layer that is less ordered, and often thicker. Its lattice is r²SCAN+rVV10's, from our DFT code. Its free atoms were relaxed in r²SCAN in VASP, to a largest force of 0.04 eV/Å.", "threshold_in_r²SCAN": {"eV": 4.81, "between_eV": [4.744, 4.885], "found": "as the middle of those two kicks, to within 1.5%", "the_Al_leaves_just_above_it_as": "AlCl", "ratio_to_the_frozen_removal_energy": 1.17}, "the_kicked_atoms": {"about": "In r²SCAN, before the kick. Bonds are judged by distance, up to 1.25 times the covalent radii's sum, but none is counted between a compound's cations, and only one for an H on a non-metal. Bader's charges scatter by about 0.1 e between like atoms.", "kicked_mass_Da": 62.4, "depth_of_the_Al_under_the_highest_atom_Å": 5.03, "bonds_to_the_rest_Å": {"Al–Al": [2.77, 2.77, 2.78, 2.79, 2.81, 2.98, 3.01], "Cl–Al": [2.22]}, "bonds_within_the_group_Å": {"Al–Cl": [2.61]}, "Bader_charges_e": {"the_kicked_Al": 0.35, "the_whole_group": -0.51, "mean_of_the_atoms_that_hold_it": {"Al": 0.21}}}, "frozen_removal_energy": {"about": "The energy to take the kicked atoms far away with every atom frozen, theirs and the slab's, as single points on the r²SCAN structure. The slab and the free atoms are each neutral, and each the lowest that a few starting spins led to. The other methods start from r²SCAN's electronic states, and only rVV10 has long-range dispersion. Nothing relaxes, so it's more than a desorption energy.", "eV": {"r²SCAN": 4.11, "r²SCAN+rVV10": 4.4, "PBEsol": 4.08, "RPBE": 3.12}, "the_methods": "agree that it costs energy", "spread_eV": 1.28, "spread_%_of_r²SCAN's": 31.2, "moments_in_r²SCAN_μB": {"free AlCl": 0, "the slab that is left": 0.0}}, "trials_in_r²SCAN": [{"kick_eV": 4.744, "outcome": "the Al turned back", "after_fs": 470, "steps_calculated": 132, "highest_rise_of_the_group's_centre_Å": 5.6, "gained_by_changes_of_spin_state_eV": 0.02, "drift_of_the_total_energy_%_of_the_kick": -0.7}, {"kick_eV": 4.885, "outcome": "AlCl leaves", "after_fs": 351, "steps_calculated": 103, "highest_rise_of_the_group's_centre_Å": 5.9, "kinetic_energy_along_the_normal_eV": 0.3, "binding_that_remains_eV": 0.06, "spare_eV": 0.25, "gained_by_changes_of_spin_state_eV": 0.02, "drift_of_the_total_energy_%_of_the_kick": -0.2}, {"kick_eV": 5.03, "outcome": "AlCl leaves", "after_fs": 325, "steps_calculated": 99, "highest_rise_of_the_group's_centre_Å": 5.95, "kinetic_energy_along_the_normal_eV": 0.4, "binding_that_remains_eV": 0.06, "spare_eV": 0.35, "gained_by_changes_of_spin_state_eV": 0.02, "drift_of_the_total_energy_%_of_the_kick": -0.2}, {"kick_eV": 5.333, "outcome": "AlCl leaves", "after_fs": 298, "steps_calculated": 96, "highest_rise_of_the_group's_centre_Å": 6.18, "kinetic_energy_along_the_normal_eV": 0.57, "binding_that_remains_eV": 0.05, "spare_eV": 0.54, "gained_by_changes_of_spin_state_eV": 0.02, "drift_of_the_total_energy_%_of_the_kick": -0.4}, {"kick_eV": 6.054, "outcome": "AlCl leaves", "after_fs": 232, "steps_calculated": 84, "highest_rise_of_the_group's_centre_Å": 6.2, "kinetic_energy_along_the_normal_eV": 1.18, "binding_that_remains_eV": 0.1, "spare_eV": 1.1, "gained_by_changes_of_spin_state_eV": 0.02, "drift_of_the_total_energy_%_of_the_kick": -0.3}], "the_slowest_flight_that_left": {"about": "In r²SCAN, after the kick of 4.885 eV. The rise, the kinetic energy and the pull are along the normal, for the centre of mass of the kicked atoms with any ligands that hung on them, less any that have broken away. Their moment is that within the PAW spheres, which hold only part of it.", "columns": ["fs", "rise_Å", "kinetic_energy_eV", "the_cell's_potential_energy_eV", "pull_back_eV_per_Å", "moment_μB"], "rows": [[14.59, 0.56, 4.48, 0.39, 1.21, 0.0], [26.99, 1.0, 3.82, 0.99, 1.72, 0.0], [43.02, 1.52, 2.86, 1.76, 1.94, 0.0], [63.32, 2.06, 1.88, 2.45, 1.55, 0.0], [86.59, 2.57, 1.29, 3.1, 0.78, 0.0], [109.96, 3.01, 1.01, 3.38, 0.64, 0.0], [141.13, 3.52, 0.73, 3.5, 0.39, 0.0], [176.19, 4.02, 0.6, 3.22, 0.28, 0.08], [213.66, 4.5, 0.49, 3.15, 0.23, 0.0], [261.85, 5.03, 0.31, 3.54, 0.12, 0.0], [312.49, 5.52, 0.3, 3.39, 0.0, 0.0]], "hardest_pull_eV_per_Å": 1.94, "at_a_rise_of_Å": 1.52, "as_AlCl_comes_clear": {"angle_from_the_normal_deg": 33, "kinetic_energy_of_its_sideways_motion_eV": 0.12, "kinetic_energy_of_its_rotation_and_vibration_eV": 0.26, "kinetic_energy_of_the_slab_eV": 0.72, "largest_move_of_an_atom_of_the_slab_Å": 1.37}}, "tests_of_the_method": {"The frozen removal energy in r²SCAN on a Γ-centred 3×3 mesh": {"eV": 4.17, "difference_eV": 0.06, "difference_%": 1.5}}, "structure": {"about": "In Å, with atoms counted from 0.", "cell": [[11.281, 0.0, 0.0], [0.0, 11.281, 0.0], [0.0, 0.0, 27.2]], "symbols": ["Al", "Al", "Al", "Al", "Al", "Al", "Al", "Al", "Al", "Al", "Al", "Al", "Al", "Al", "Al", "Al", "Al", "Al", "Al", "Al", "Al", "Al", "Al", "Al", "Al", "Al", "Al", "Al", "Al", "Al", "Al", "Al", "Al", "Al", "Al", "Al", "Al", "Al", "Al", "Al", "Al", "Al", "Al", "Al", "Al", "Al", "Al", "Al", "Al", "Al", "Al", "Al", "Al", "Al", "Al", "Al", "Al", "Al", "Al", "Al", "Al", "Al", "Al", "Al", "Al", "Al", "Al", "Al", "Al", "Al", "Cl", "Cl", "Al", "Al", "Al", "Al", "Al", "Cl", "Cl", "Cl", "Al", "Al", "Al", "Al", "Cl", "Al", "Cl", "Cl"], "positions": [[1.41, 1.41, 2.0], [1.41, 4.23, 2.0], [1.41, 7.051, 2.0], [1.41, 9.871, 2.0], [4.23, 1.41, 2.0], [4.23, 4.23, 2.0], [4.23, 7.051, 2.0], [4.23, 9.871, 2.0], [7.051, 1.41, 2.0], [7.051, 4.23, 2.0], [7.051, 7.051, 2.0], [7.051, 9.871, 2.0], [9.871, 1.41, 2.0], [9.871, 4.23, 2.0], [9.871, 7.051, 2.0], [9.871, 9.871, 2.0], [2.82, 2.82, 3.994], [2.82, 5.64, 3.994], [2.82, 8.461, 3.994], [2.82, 0.0, 3.994], [5.64, 2.82, 3.994], [5.64, 5.64, 3.994], [5.64, 8.461, 3.994], [5.64, 0.0, 3.994], [8.461, 2.82, 3.994], [8.461, 5.64, 3.994], [8.461, 8.461, 3.994], [8.461, 0.0, 3.994], [0.0, 2.82, 3.994], [0.0, 5.64, 3.994], [0.0, 8.461, 3.994], [0.0, 0.0, 3.994], [4.22, 4.233, 6.102], [4.223, 7.05, 6.069], [4.216, 9.867, 6.07], [4.232, 1.41, 6.06], [7.033, 4.227, 6.109], [7.051, 7.031, 6.066], [7.045, 9.86, 6.093], [7.02, 1.403, 6.095], [9.866, 4.233, 6.033], [9.878, 7.047, 6.083], [9.897, 9.873, 6.076], [9.859, 1.408, 6.048], [1.43, 4.221, 6.096], [1.405, 7.03, 6.105], [1.422, 9.856, 6.083], [1.427, 1.384, 6.071], [5.624, 5.641, 8.172], [5.606, 8.45, 8.126], [5.63, 0.015, 8.096], [5.593, 2.843, 8.192], [8.496, 5.602, 8.046], [8.496, 8.504, 8.076], [8.461, 0.012, 8.146], [8.449, 2.798, 8.108], [-0.018, 5.636, 8.144], [0.044, 8.432, 8.172], [0.01, 0.006, 8.106], [-0.041, 2.777, 8.037], [2.804, 5.606, 8.196], [2.82, 8.427, 8.166], [2.835, 0.0, 8.071], [2.837, 2.787, 8.165], [7.269, 7.109, 9.955], [1.436, 9.947, 10.099], [1.428, 1.403, 10.14], [6.079, 6.895, 12.19], [4.195, 9.711, 10.209], [4.218, 1.199, 10.154], [4.089, 7.86, 12.047], [5.694, 4.656, 12.183], [6.99, 4.238, 10.183], [9.983, 7.021, 10.137], [9.749, 4.234, 10.122], [0.372, 5.468, 13.429], [1.258, 4.124, 10.029], [2.068, 4.781, 12.124], [1.236, 5.993, 15.243], [-0.301, 7.292, 12.401], [6.973, 9.895, 10.128], [8.472, 0.004, 11.823], [9.918, 9.85, 10.111], [6.987, 1.482, 10.166], [7.024, 7.397, 13.991], [9.935, 1.468, 10.149], [8.498, 0.034, 13.918], [-1.144, 4.011, 13.396]], "held_atoms": [0, 1, 2, 3, 4, 5, 6, 7, 8, 9, 10, 11, 12, 13, 14, 15, 16, 17, 18, 19, 20, 21, 22, 23, 24, 25, 26, 27, 28, 29, 30, 31], "kicked_atoms": [68, 70], "direction_of_the_kick": [0, 0, 1], "moves_of_over_0.2_Å_by_the_end_of_the_trial_at_4.885_eV": {"Al 48": [-0.09, 0.19, 0.06], "Al 51": [-0.13, 0.13, -0.08], "Al 64": [0.05, 0.15, 0.32], "Al 67": [1.12, -0.71, 0.35], "Al 68": [1.22, -3.63, 6.56], "Al 69": [-0.11, 0.31, -0.09], "Cl 70": [0.82, 0.35, 5.4], "Cl 71": [0.29, -0.22, 0.42], "Al 72": [0.05, 0.05, -0.27], "Cl 77": [0.08, -0.2, 0.05], "Cl 78": [0.03, -0.25, 0.18], "Cl 79": [0.29, -0.05, 0.06], "Cl 84": [1.03, -0.1, 0.13], "Cl 86": [-0.24, -0.11, -0.15]}}, "run_times": ["r²SCAN relaxation in VASP (88 atoms): 1,359 s on 32 vCPUs (AMD EPYC).", "single point in VASP (r²SCAN), 8 runs (86 to 88 atoms): 373 to 1,128 s each on 32 vCPUs (AMD EPYC, Intel Xeon).", "single points of a free atom or molecule in VASP, in several spin states (r²SCAN), 5 runs (2 atoms): 31 to 43 s each on 16 vCPUs (AMD EPYC, Intel Xeon).", "a leg of a r²SCAN trajectory in VASP, 12 runs (88 atoms): 431 to 9,635 s each on 32 vCPUs (AMD EPYC).", "single points in VASP (r²SCAN, r²SCAN+rVV10, PBEsol, RPBE), 2 runs (86 to 88 atoms): 418 to 439 s each on 32 vCPUs (AMD EPYC).", "single points of a free atom or molecule in VASP, in several spin states (r²SCAN, r²SCAN+rVV10, PBEsol, RPBE) (2 atoms): 65 s on 16 vCPUs (AMD EPYC).", "r²SCAN single point in VASP, with Bader's charges by critic2 (88 atoms): 414 s on 32 vCPUs (Intel Xeon)."]}